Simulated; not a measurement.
{"formula": "C18H14ClP", "space_group": "P-1", "property": "effective masses", "method": {"name": "r²SCAN+rVV10 without spin–orbit coupling or phonons, as the bare bands' conductivity masses, averaged over each edge's carriers at 300 K", "program": "The DFT code and BoltzTraP2 26.3.1"}, "notes": ["A carrier's mass is the harmonic mean over directions.", "The distance to the next band is the least at one k-point, among the states within 0.1 eV of the edge.", "A density-of-states mass gives the effective density of states at 300 K, and can lie under the conductivity mass where a band isn't parabolic.", "Coordinates of k are in the reciprocal axes of the conventional cell.", "The remaining notes are on the crystal's structure and ground state.", "In a crystal of molecules, the gap in r²SCAN+rVV10 was typically 35 to 45% narrower than by G₀W₀ in our tests."], "structure": {"cell": {"a": 8.298, "b": 10.208, "c": 10.25, "alpha": 111.77, "beta": 99.22, "gamma": 111.54}, "sites": [["C", "2i", 0.0054, 0.0285, 0.2533], ["C", "2i", 0.0191, 0.8006, 0.2665], ["C", "2i", 0.0383, 0.0819, 0.6926], ["C", "2i", 0.1045, 0.0202, 0.1559], ["C", "2i", 0.1157, 0.7917, 0.1663], ["C", "2i", 0.1565, 0.9, 0.1102], ["C", "2i", 0.1765, 0.4958, 0.268], ["C", "2i", 0.1766, 0.6361, 0.3626], ["C", "2i", 0.2121, 0.5206, 0.7971], ["C", "2i", 0.2797, 0.6463, 0.7622], ["C", "2i", 0.3042, 0.5412, 0.9354], ["C", "2i", 0.3362, 0.4788, 0.2852], ["C", "2i", 0.3446, 0.7579, 0.4742], ["C", "2i", 0.4344, 0.7889, 0.8633], ["C", "2i", 0.4603, 0.6842, 0.0366], ["C", "2i", 0.5004, 0.6023, 0.3979], ["C", "2i", 0.4741, 0.1921, -0.0007], ["C", "2i", 0.5055, 0.7436, 0.4926], ["H", "2i", 0.0343, 0.8775, 0.7096], ["H", "2i", 0.0494, 0.3993, 0.1791], ["H", "2i", 0.114, 0.0746, 0.6154], ["H", "2i", 0.1415, 0.1073, 0.1153], ["H", "2i", 0.1612, 0.7012, 0.1333], ["H", "2i", 0.2314, 0.8914, 0.0325], ["H", "2i", 0.2119, 0.6311, 0.6538], ["H", "2i", 0.2553, 0.4454, 0.9647], ["H", "2i", 0.3339, 0.3698, 0.2101], ["H", "2i", 0.3518, 0.0814, 0.9208], ["H", "2i", 0.3678, 0.1582, 0.4199], ["H", "2i", 0.3749, 0.4103, 0.5869], ["H", "2i", 0.4845, 0.8842, 0.8336], ["H", "2i", 0.4699, 0.3021, 0.8566], ["P", "2i", 0.0266, 0.3309, 0.6469], ["Cl", "2i", 0.3569, 0.9368, 0.5965]], "relaxed_in": "r²SCAN+rVV10", "starting_structure": "a measured one from the Crystallography Open Database"}, "values": {"electron_mass_mₑ": 4.3, "electron_masses_by_direction_mₑ": {"at 20° from [1−11]": 3.0, "at 20° from [111]": 5.0, "at 18° from [11−1]": 5.9}, "electron_density_of_states_mass_mₑ": 6.1, "effective_density_of_conduction_states_at_300_K_per_cm3": 3.7e+20, "conduction_bottom_at": "near k = (0.4, 0.08, 0.17)", "distance_to_the_next_conduction_band_eV": 0.01, "hole_mass_mₑ": 17, "hole_masses_by_direction_mₑ": {"at 12° from [1−10]": 10, "at 19° from [110]": 22, "at 10° from c": 31}, "hole_density_of_states_mass_mₑ": 8.9, "effective_density_of_valence_states_at_300_K_per_cm3": 6.7e+20, "valence_top_at": "zone-boundary point k = (0, 0.5, −0.5)", "distance_to_the_next_valence_band_eV": 0.01}, "ground_state": {"method": "r²SCAN+rVV10", "program": "dft", "energy_above_hull_meV_per_atom": 200, "magnetic_order": "none"}, "notes_on_the_results": {"notes": ["The remaining notes are on the crystal's structure and ground state.", "Its volume ends 8% smaller than in the measured structure from which it began. The calculation leaves out thermal and zero-point expansion."], "on_the_method": {"known_error": "We have no test on crystals of molecules or on bands as narrow as its electrons' and holes', whose masses depend strongly on the functional, and whose real carriers often hop as small polarons."}}, "run_times": {"this_property": ["r²SCAN+rVV10 single point with band energies, 6 runs (68 atoms, 18 k-points): from 10 s (bands at 1 k-point) to 1.9 min (bands at 320 k-points) on 16 vCPUs (Intel Xeon), summing to 6.2 min.", "BoltzTraP2, band interpolation and Boltzmann transport (68 atoms, 7 bands, 566 irreducible k-points): 4 s on 4 vCPUs (AMD EPYC).", "Together these used 99 vCPU-minutes."]}}